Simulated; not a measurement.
{"formula": "Ca2SiSe4", "space_group": "Pnma", "property": "surface energy and band edges", "of": {"face": "(1 0 0)", "termination": "Ca, with 2 Se at 1.44 Å beneath it as cut"}, "method": {"name": "r²SCAN+rVV10 on a slab, with HSE06 for the band edges that are marked so", "program": "dft", "known_error": "In our tests on ten faces, ionisation energies were on average 0.4 eV off in HSE06 and 0.8 in r²SCAN, and up to 1.1 and 1.7 too low (MgO), and seven faces' affinities 0.3 and 0.4 eV off on average, and up to 0.9 and 1.2; the surface energy is untested."}, "notes": ["The band edges are the crystal's own, and leave out the face's states in the gap.", "The cut isn't flat, but goes round some atoms.", "The cut breaks 10.8 Ca–Se (2.89 to 2.96 Å) bonds per nm², for the two new faces together.", "The slab is bare and stoichiometric. A learned potential (PET-OMat) chose its cut and starting positions, from which r²SCAN+rVV10 relaxed it, with its middle held. A reconstruction may have been missed.", "The remaining notes are on the crystal's structure and ground state.", "The gap in r²SCAN+rVV10 is typically 20 to 30% too narrow, by our tests."], "caution": "Some of these results are doubtful; see the notes after them.", "values": {"surface_energy_J_per_m2": 0.71, "ionisation_energy_eV": 3.48, "electron_affinity_eV": 0.63, "ionisation_energy_hse06_eV": 3.8, "electron_affinity_hse06_eV": 0.34, "gap_at_face_eV": 2.51, "empty_surface_states_below_conduction_bottom_eV": 0.34, "tensile_surface_stress_averaged_over_directions_N_per_m": 0.0, "outer_atoms_move_out_from_slab_middle_A": {"Ca": -0.54}}, "structure": {"cell": {"a": 14.038, "b": 8.527, "c": 6.521}, "sites": [["Ca", "4a", 0, 0, 0], ["Ca", "4c", 0.2275, 0.25, 0.4767], ["Si", "4c", 0.4074, 0.25, 0.9005], ["Se", "4c", 0.0586, 0.25, 0.7297], ["Se", "4c", 0.4085, 0.25, 0.2464], ["Se", "8d", 0.1702, 0.5399, 0.2606]], "relaxed_in": "r²SCAN+rVV10", "starting_structure": "a calculated one from the Materials Project", "slab": {"atoms": 56, "thickness_A": 28.1, "surface_cell": {"a": 6.52, "b": 8.53, "gamma": 90.0}}}, "ground_state": {"method": "r²SCAN+rVV10", "program": "dft", "energy_above_hull_meV_per_atom": 8, "magnetic_order": "none"}, "notes_on_the_results": {"notes": ["The lowest of the face's empty states lies only 0.97 eV under the vacuum level, and so may reach well outside the face.", "Another cut of this face gives 0.58 J/m².", "The remaining notes are on the crystal's structure and ground state.", "Learned potentials relaxed some other structures of this formula and put them higher, and DFT didn't calculate them, so one may still be lower."]}, "run_times": {"this_property": ["The learned potential PET-OMat, first guess at the structure, which DFT may not use (28 atoms): 9 s on 4 vCPUs (AMD EPYC).", "The learned potential PET-OMat, screening and relaxations of candidate slabs, 3 runs (at most 128 atoms): from 86 s (1 face) to 6.8 min (13 faces) on 16 vCPUs, summing to 11 min.", "r²SCAN+rVV10 relaxation in a fixed cell, 2 runs (28 atoms, 6 k-points, cell with vacuum): 41 s (4 steps) and 78 s (5 steps) on 4 vCPUs.", "r²SCAN+rVV10 relaxation in a fixed cell, 7 runs (cell with vacuum): from 56 s (56 atoms, 6 k-points, 4 steps) to 9.3 min (168 atoms, 4 k-points, 6 steps) on 16 vCPUs (Intel Xeon), summing to 28 min.", "r²SCAN+rVV10 single point, 6 runs: from 24 s (28 atoms, 24 k-points) to 66 s (28 atoms, 12 k-points, cell with vacuum) on 4 vCPUs, summing to 5.2 min.", "r²SCAN+rVV10 single point, 11 runs: from 9 s (28 atoms, 24 k-points) to 6.4 min (168 atoms, 4 k-points, cell with vacuum) on 16 vCPUs, summing to 23 min.", "r²SCAN+rVV10 single point with band energies, 4 runs (cell with vacuum): from 2.8 min (56 atoms, 12 k-points, bands at 16 k-points) to 9.7 min (84 atoms, 10 k-points, bands at 14 k-points) on 16 vCPUs, summing to 25 min.", "r²SCAN+rVV10 single point with band energies (28 atoms, 18 k-points, bands at 1 k-point): 41 s on 4 vCPUs (Intel Xeon).", "HSE06 single point with band energies (28 atoms, 18 k-points, bands at 3 k-points): 63 s on 32 vCPUs (AMD EPYC).", "HSE06 single point, 3 runs (cell with vacuum): from 39 s (28 atoms, 4 k-points) to 2.3 min (56 atoms, 3 k-points) on 16 vCPUs, summing to 4.8 min.", "Together these used 26 vCPU-hours.", "These runs were for 5 cuts of its faces together."]}}